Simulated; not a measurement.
{"material": "amorphous SiO₂/largely crystalline HfO₂ with an oxide layer of 75% Lu and 25% Be", "family": "dipole layers between amorphous silica and largely crystalline hafnia", "design": {"dopant": "Lu", "codopant": "Be", "share": 25}, "added_cations_1e14_per_cm2": {"Be": 1.81, "Lu": 5.44}, "method": "Learned potentials made this structure. NEP89 quenched the two films, and PET-MAD relaxed them, and then, with every mass set to 25 u, melted the middle of the stack at 5000 K, held it at 3200 K for 4.5 ps, cooled it to 1400 K in 9 ps and then to 100 K, and relaxed it. r²SCAN at 500 eV (PAW, Γ point, dipole correction) then relaxed it for up to 12 steps, towards 0.12 eV/Å. Atoms tagged 0 stayed where the potentials put them, and those tagged 2 moved as one body. The undoped stacks' and crystalline oxides' values were calculated beforehand in the DFT code, with the same PAW files. A threshold shift is the vacuum step of a blank, which is the same stack with a layer of HfO₂, less this stack's.", "check_against_measurements": "This method missed its check: for six elements, differences between mean shifts were 0.32 V off, where 0.25 was allowed and predicting no change gives 0.44. That supports a large change's direction, and not its size. The other quantities are unchecked. No measured shift was compared for Be. No measured shift was compared for Lu.", "limits": "There is no silicon channel, gate metal or fixed charge, and the layer was put at the interface by hand. The potentials have no explicit long-range electrostatics. PET-MAD's energies favour large dipoles more than r²SCAN's do, so it probably exaggerates differences between layers. The slab's free faces can set its gap. The melt's height is fixed by an assumed volume for each oxide, which the added thickness mostly repeats.", "note": "This is one small glass. Its step scatters from glass to glass by 0.6 to 1.2 V, depending on the layer, so only the mean of many is a prediction. A state's shares are as the DFT code divides it among the atoms, and another division would give other shares.", "zero_of_the_shifts": "The blank only adds HfO₂ to HfO₂, which should shift nothing, yet its vacuum step lies 0.26 ± 0.05 V from that of the stack with no layer, for an unknown cause. So the zero of these shifts is unsure by about that much, and those from the blank were mostly more negative than the measured ones. This layer's mean shift is negative from the blank and positive from the stack with no layer, so the calculation doesn't show which way it moves a threshold.", "threshold_shift_of_all_cells_V": {"mean": -0.246, "standard_error": 0.077, "cells": 128, "mean_from_the_stack_with_no_layer": 0.019}, "r2SCAN": {"vacuum_step_hafnia_less_silica_eV": -1.167, "slab_gap_eV": 4.46, "highest_filled_state_shares": {"O": 0.92, "Si": 0.01, "Hf": 0.04, "Lu": 0.03, "Be": 0.0}, "lowest_empty_state_shares": {"O": 0.41, "Si": 0.0, "Hf": 0.58, "Lu": 0.01, "Be": 0.0}, "threshold_shift_V": -0.739, "largest_force_left_eV_per_angstrom": 0.598, "dopants": {"Be": {"effective_coordination_number": 3.45, "oxygen_bond_angstrom": 1.59, "share_of_its_oxygens_on_Si": 0.5, "share_of_its_oxygens_on_Hf": 0.0}, "Lu": {"effective_coordination_number": 5.32, "oxygen_bond_angstrom": 2.217, "share_of_its_oxygens_on_Si": 0.5, "share_of_its_oxygens_on_Hf": 0.54}}, "Si_O_Si_bridges": 41, "oxygens_on_one_Si": 14, "O_O_bonds": 0}, "structure_from_the_learned_potentials": {"cell_angstrom": [10.5, 10.5, 29.0], "elements": "O O O O O Si O Si O O O O Si O Si O Si O Si O O O O Si O Si Si Si O Si O O O Si O Si Si O Si Si O O Si O O Si O Si O O O O O O O Si Si O O O O Si O O O O O O Si O O Si O Hf O O O O Hf Hf O O Hf O O Hf O O Hf O Hf O O O O O Hf O Hf O O O O O O O Hf O O O Hf Hf Hf O O Hf O Hf Hf O O O Hf Hf Hf O O O O O O Hf Hf Hf O O Hf O O O O O O Hf O Lu Lu O Lu O O O O O O O Be O Lu Lu O Lu Be", "tags": "0001011101010110011000000001011011100000001011011100110001011111101111011222212112112211212122221211222212212112211212122211112221121112111112121111111111111111111", "positions_angstrom": [[1.98, 3.914, 8.115], [7.871, 2.614, 8.233], [5.545, 5.747, 6.737], [5.237, 8.219, 10.678], [4.013, 0.08, 6.157], [7.368, 4.755, 11.409], [3.393, 5.183, 10.607], [0.356, 0.025, 15.672], [9.98, 6.447, 5.355], [7.889, 6.259, 11.461], [4.756, 4.007, 8.505], [7.134, 6.21, 14.497], [0.583, 4.335, 8.845], [7.291, 9.6, 9.833], [4.509, 9.354, 11.623], [0.914, 9.46, 9.094], [7.845, 2.907, 6.618], [5.824, 8.078, 15.924], [2.141, 10.451, 9.714], [8.814, 4.104, 6.097], [8.344, 1.584, 5.782], [6.611, 7.559, 8.414], [1.002, 4.284, 5.701], [5.262, 9.753, 6.773], [1.362, 9.98, 6.581], [8.335, 0.04, 6.305], [10.143, 5.045, 6.196], [4.236, 1.814, 14.336], [5.351, 8.254, 6.149], [7.264, 7.586, 15.381], [5.068, 0.541, 14.81], [2.798, 0.661, 8.408], [6.998, 7.652, 18.233], [7.333, 0.116, 11.094], [1.898, 3.484, 11.947], [9.176, 7.733, 5.994], [5.084, 4.227, 6.935], [10.095, 8.07, 7.29], [2.203, 3.553, 6.527], [0.196, 9.522, 7.646], [6.27, 3.27, 6.367], [4.989, 9.603, 8.36], [2.763, 2.172, 11.553], [9.394, 0.018, 7.56], [8.09, 1.45, 10.507], [4.519, 4.105, 10.097], [2.123, 1.965, 6.222], [1.952, 5.004, 11.349], [4.979, 3.272, 14.31], [5.886, 4.519, 10.81], [6.756, 10.362, 6.644], [8.835, 9.25, 5.376], [3.843, 8.857, 13.041], [3.124, 2.097, 15.501], [10.26, 2.956, 9.017], [2.582, 0.539, 6.809], [6.294, 7.138, 6.867], [3.197, 9.668, 10.66], [7.734, 7.048, 6.186], [3.35, 1.55, 12.951], [8.435, 3.976, 10.47], [9.023, 9.413, 13.515], [8.541, 7.31, 16.317], [1.612, 6.006, 12.571], [1.748, 1.165, 10.757], [10.331, 5.324, 7.798], [4.004, 2.641, 10.619], [0.815, 5.144, 10.211], [8.708, 2.674, 9.594], [1.564, 3.909, 14.745], [3.7, 4.014, 6.119], [6.012, 8.727, 9.34], [8.812, 2.434, 19.943], [1.826, 7.43, 22.117], [5.324, 0.747, 23.645], [0.076, 1.06, 21.818], [5.323, 3.554, 23.583], [1.739, 5.029, 19.796], [8.827, 2.18, 22.112], [5.387, 1.166, 18.425], [7.44, 4.164, 12.934], [1.824, 0.747, 23.64], [3.503, 3.784, 19.481], [8.994, 10.264, 19.613], [5.328, 8.807, 23.591], [5.327, 7.431, 22.122], [3.734, 2.359, 18.076], [1.844, 10.166, 19.381], [3.577, 10.095, 23.216], [0.619, 1.637, 15.479], [0.078, 10.097, 23.214], [7.272, 5.219, 17.915], [3.576, 1.061, 21.825], [8.826, 5.994, 23.642], [5.321, 5.993, 23.645], [7.08, 8.839, 21.64], [0.032, 3.849, 19.51], [0.076, 6.313, 21.823], [8.746, 1.222, 18.272], [5.264, 7.724, 19.964], [1.824, 5.993, 23.638], [3.576, 6.314, 21.822], [1.822, 3.554, 23.577], [7.075, 6.315, 21.829], [5.341, 2.494, 20.017], [3.569, 3.583, 21.628], [0.073, 4.843, 23.207], [5.295, 10.255, 19.842], [0.076, 8.834, 21.637], [8.164, 3.365, 15.675], [8.825, 6.554, 18.221], [3.572, 4.844, 23.209], [5.325, 2.179, 22.116], [8.885, 5.001, 19.76], [1.66, 9.6, 15.248], [7.077, 10.097, 23.221], [1.781, 2.469, 19.875], [1.825, 2.179, 22.109], [7.06, 9.092, 19.557], [1.829, 8.805, 23.586], [8.824, 3.555, 23.581], [0.071, 3.585, 21.624], [1.78, 6.401, 18.325], [5.464, 6.361, 17.917], [0.151, 9.056, 19.529], [1.905, 7.695, 19.976], [7.074, 3.588, 21.63], [7.076, 1.064, 21.831], [8.828, 8.806, 23.594], [3.934, 10.251, 17.635], [7.813, 8.478, 14.085], [7.074, 4.844, 23.214], [7.088, 3.909, 19.482], [3.653, 8.967, 19.439], [10.439, 10.478, 17.28], [8.831, 0.748, 23.642], [6.72, 4.262, 14.809], [3.567, 7.511, 17.912], [5.213, 4.974, 19.385], [8.853, 7.752, 19.955], [10.405, 2.541, 17.908], [3.584, 8.837, 21.635], [0.178, 7.696, 18.074], [8.827, 7.433, 22.122], [5.743, 0.031, 11.675], [1.877, 1.278, 18.032], [8.886, 6.519, 13.222], [8.36, 10.204, 12.288], [4.192, 9.393, 15.676], [0.033, 5.187, 17.721], [10.202, 8.352, 13.105], [9.554, 10.314, 14.729], [2.313, 6.402, 14.984], [10.174, 5.433, 14.429], [5.36, 5.273, 16.177], [7.045, 2.442, 18.075], [1.212, 5.37, 14.158], [3.032, 4.887, 17.672], [1.878, 7.976, 13.616], [3.442, 4.603, 15.64], [7.075, 10.47, 17.972], [10.128, 3.895, 15.94], [1.767, 2.429, 14.933]]}, "structure_after_r2SCAN": {"cell_angstrom": [10.5, 10.5, 29.0], "elements": "O O O O O Si O Si O O O O Si O Si O Si O Si O O O O Si O Si Si Si O Si O O O Si O Si Si O Si Si O O Si O O Si O Si O O O O O O O Si Si O O O O Si O O O O O O Si O O Si O Hf O O O O Hf Hf O O Hf O O Hf O O Hf O Hf O O O O O Hf O Hf O O O O O O O Hf O O O Hf Hf Hf O O Hf O Hf Hf O O O Hf Hf Hf O O O O O O Hf Hf Hf O O Hf O O O O O O Hf O Lu Lu O Lu O O O O O O O Be O Lu Lu O Lu Be", "tags": "0001011101010110011000000001011011100000001011011100110001011111101111011222212112112211212122221211222212212112211212122211112221121112111112121111111111111111111", "positions_angstrom": [[1.98, 3.914, 8.115], [7.871, 2.614, 8.233], [5.545, 5.747, 6.737], [5.272, 8.269, 10.674], [4.013, 0.08, 6.157], [7.373, 4.83, 11.298], [3.456, 5.205, 10.512], [0.509, 0.316, 15.264], [9.98, 6.447, 5.355], [7.76, 6.367, 11.305], [4.756, 4.007, 8.505], [7.566, 6.247, 14.377], [0.583, 4.335, 8.845], [7.3, 9.676, 9.774], [4.565, 9.426, 11.589], [0.914, 9.46, 9.094], [7.845, 2.907, 6.618], [5.998, 8.142, 15.563], [2.132, 10.454, 9.709], [8.814, 4.104, 6.097], [8.344, 1.584, 5.782], [6.611, 7.559, 8.414], [1.002, 4.284, 5.701], [5.262, 9.753, 6.773], [1.362, 9.98, 6.581], [8.335, 0.04, 6.305], [10.143, 5.045, 6.196], [4.327, 1.929, 14.232], [5.351, 8.254, 6.149], [7.474, 7.756, 15.016], [5.198, 0.648, 14.521], [2.798, 0.661, 8.408], [7.235, 8.07, 17.849], [7.331, 0.232, 11.006], [1.791, 3.578, 11.752], [9.176, 7.733, 5.994], [5.084, 4.227, 6.935], [10.095, 8.07, 7.29], [2.203, 3.553, 6.527], [0.196, 9.522, 7.646], [6.27, 3.27, 6.367], [4.989, 9.603, 8.36], [2.665, 2.252, 11.468], [9.394, 0.018, 7.56], [7.974, 1.626, 10.482], [4.536, 4.073, 10.078], [2.123, 1.965, 6.222], [2.011, 5.112, 11.226], [5.153, 3.335, 14.239], [5.9, 4.409, 10.812], [6.756, 10.362, 6.644], [8.835, 9.25, 5.376], [3.946, 8.976, 13.038], [3.175, 2.152, 15.381], [10.26, 2.956, 9.017], [2.582, 0.539, 6.809], [6.294, 7.138, 6.867], [3.204, 9.708, 10.677], [7.734, 7.048, 6.186], [3.18, 1.814, 12.974], [8.481, 4.139, 10.335], [9.124, 9.542, 13.265], [8.808, 7.866, 15.896], [1.87, 6.168, 12.421], [1.695, 1.165, 10.741], [10.331, 5.324, 7.798], [3.955, 2.628, 10.576], [0.834, 5.281, 10.134], [8.701, 2.761, 9.573], [1.921, 4.119, 14.474], [3.7, 4.014, 6.119], [6.04, 8.753, 9.325], [9.081, 2.97, 19.394], [2.086, 8.003, 21.603], [5.584, 1.32, 23.13], [0.336, 1.633, 21.304], [5.582, 4.127, 23.068], [2.002, 5.562, 19.216], [9.087, 2.753, 21.598], [5.611, 1.69, 17.945], [7.577, 4.223, 12.792], [2.084, 1.32, 23.126], [3.824, 4.402, 19.054], [9.198, 10.808, 19.062], [5.587, 9.38, 23.077], [5.587, 8.004, 21.607], [4.034, 3.142, 17.467], [2.073, 10.709, 18.968], [3.837, 10.669, 22.702], [0.704, 1.86, 14.758], [0.337, 10.671, 22.7], [7.549, 5.687, 17.338], [3.835, 1.634, 21.31], [9.086, 6.568, 23.128], [5.581, 6.566, 23.13], [7.34, 9.412, 21.125], [0.348, 4.364, 18.979], [0.335, 6.886, 21.308], [8.954, 1.766, 17.716], [5.451, 8.271, 19.46], [2.084, 6.567, 23.124], [3.835, 6.887, 21.308], [2.082, 4.127, 23.063], [7.335, 6.888, 21.315], [5.525, 3.006, 19.521], [3.829, 4.157, 21.113], [0.333, 5.416, 22.693], [5.559, 10.799, 19.366], [0.335, 9.407, 21.122], [8.496, 3.332, 15.406], [9.091, 7.06, 17.752], [3.832, 5.417, 22.694], [5.584, 2.752, 21.601], [9.172, 5.527, 19.245], [1.789, 9.831, 14.922], [7.337, 10.67, 22.706], [2.129, 3.02, 19.368], [2.084, 2.752, 21.594], [7.299, 9.613, 19.036], [2.089, 9.378, 23.072], [9.084, 4.128, 23.067], [0.33, 4.158, 21.11], [2.038, 6.969, 17.741], [5.668, 6.764, 17.413], [0.369, 9.61, 18.983], [2.167, 8.21, 19.424], [7.334, 4.161, 21.115], [7.336, 1.638, 21.317], [9.087, 9.379, 23.08], [4.106, 10.862, 17.242], [7.859, 8.562, 13.626], [7.334, 5.418, 22.699], [7.395, 4.448, 18.988], [3.881, 9.538, 18.966], [10.725, 10.941, 16.885], [9.09, 1.321, 23.128], [6.984, 4.329, 14.688], [3.778, 8.247, 17.286], [5.623, 5.511, 19.052], [9.138, 8.303, 19.457], [10.762, 2.968, 17.425], [3.844, 9.41, 21.12], [0.408, 8.212, 17.552], [9.087, 8.006, 21.608], [5.759, 0.123, 11.606], [2.229, 1.747, 17.541], [9.078, 6.64, 12.87], [8.488, 10.406, 12.09], [4.269, 9.508, 15.42], [0.348, 5.621, 17.208], [10.318, 8.518, 12.813], [9.621, 10.373, 14.537], [2.426, 6.644, 14.923], [10.452, 5.662, 14.09], [5.608, 5.431, 15.796], [7.228, 2.966, 17.619], [1.519, 5.58, 13.976], [3.703, 5.733, 17.423], [1.928, 8.138, 13.468], [3.711, 4.646, 15.6], [7.271, 10.994, 17.453], [10.413, 4.099, 15.515], [2.012, 2.572, 14.412]]}, "run_times": ["melt and quench of 2 cells with the learned potential PET-MAD, 64 runs (163 atoms): 2,660 to 5,688 s each on 4 vCPUs (AMD EPYC, Intel Xeon).", "r²SCAN relaxation, 128 runs (163 atoms): 134 to 571 s each on 16 vCPUs (AMD EPYC, Intel Xeon).", "HSE06 single point, 4 runs (163 atoms): 427 to 854 s each on 16 vCPUs (AMD EPYC, Intel Xeon)."]}